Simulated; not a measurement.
{"formula": "NaSb", "space_group": "P2_1/c", "property": "relaxed structure and ground state", "method": {"name": "r²SCAN", "program": "dft", "spin_orbit_shift_from": {"band gap": "r²SCAN+SOC", "formation energy": "r²SCAN+SOC"}, "in_general": "The crystal is relaxed with density functional theory in a plane-wave PAW code, using r²SCAN, a meta-GGA functional, with spin. DFT starts from a learned potential's guess (PET-MAD or PET-OMat) where that lies near the starting structure, and from the starting structure too where the guess goes far. A few collinear magnetic orders are tried wherever a moment survives, and the relaxation keeps the starting symmetry unless such an order lowers it. All this is at 0 K, for perfectly ordered crystals, without zero-point energy, spin–orbit coupling, a Hubbard U or long-range dispersion forces."}, "structure": {"cell": {"a": 6.783, "b": 6.338, "c": 12.471, "beta": 117.11}, "sites": [["Na", "4e", 0.2293, 0.1002, 0.3265], ["Na", "4e", 0.2335, 0.6634, 0.5406], ["Sb", "4e", 0.2932, 0.1627, 0.605], ["Sb", "4e", 0.3059, 0.5977, 0.296]], "relaxed_in": "r²SCAN", "starting_structure": "a measured one from the Crystallography Open Database", "before_relaxation": {"space_group": "P2_1/c", "cell": {"a": 6.8, "b": 6.34, "c": 12.48, "beta": 117.6}, "sites": [["Na", "4e", 0.2108, 0.1108, 0.3251], ["Na", "4e", 0.2179, 0.6725, 0.5409], ["Sb", "4e", 0.2932, 0.1599, 0.6051], ["Sb", "4e", 0.3076, 0.6006, 0.2954]]}}, "values": {"volume_Å3_per_atom": 29.83, "density_g_per_cm3": 4.03, "formation_energy_eV_per_atom": -0.457, "cohesive_energy_eV_per_atom": 2.27, "band_gap_eV": 0.7, "least_direct_gap_eV": 0.86, "formation_energy_with_spin_orbit_eV_per_atom": -0.458, "band_gap_with_spin_orbit_eV": 0.69, "magnetic_order": "none"}, "measured": ["Measured at an unlisted temperature: a = 6.800 Å, b = 6.340 Å, c = 12.480 Å and β = 117.60° (Wyckoff, Crystal Structures, volume 1, 1963; COD 9008950). The relaxed volume is 0.1% larger. In the measured cell, the relaxed fractional coordinates put every atom within 0.14 Å of its measured place."], "notes_on_the_results": {"notes": ["Relaxed NaSb: space group P2_1/c, 16 atoms in the primitive cell, 29.83 Å³ per atom, 4.03 g/cm³", "Neighbours: Na1 has 6 Sb at 3.23 to 3.39 Å and 3 Na (1 at 3.57, 1 at 3.84 and 1 at 3.95 Å). Na2 has 6 Sb at 3.24 to 3.37 Å and 4 Na at 3.53 to 3.95 Å. Sb1 has 2 Sb at 2.86 and 2.87 Å (107° apart) and 6 Na at 3.24 to 3.39 Å. Sb2 has 2 Sb at 2.86 and 2.87 Å (109° apart) and 6 Na at 3.23 to 3.35 Å.", "DFT ends in this structure both from the starting structure and from a learned potential's guess.", "Formation energy: −0.457 eV per atom, from bcc Na (space group Im-3m) and rhombohedral Sb (space group R-3m).", "Magnetism: no moments survive from a start with parallel spins.", "Band gap (r²SCAN): 0.70 eV, indirect, from a point near k = (0.49, 0.39, 0.02) to a point near k = (0.28, 0, −0.06). The least direct gap is 0.86 eV, at a point near k = (0.25, 0, 0.03). Here k is in the reciprocal axes of the conventional cell.", "Band gap in r²SCAN, with spin–orbit coupling: 0.69 eV, against 0.70 eV without it. With it the least direct gap is 0.84 eV.", "In r²SCAN the coupling lowers the formation energy by 0.001 eV per atom, to −0.458."]}, "run_times": {"this_calculation": ["r²SCAN single point, 3 runs (16 atoms): from 11 s (24 k-points) to 31 s (24 k-points, spin-polarised) on 4 vCPUs (Intel Xeon), summing to 69 s.", "r²SCAN single point (16 atoms, 90 k-points): 10 s on 16 vCPUs (Intel Xeon).", "r²SCAN relaxation, 2 runs (16 atoms): 7 s (18 k-points, 4 steps) and 13 s (48 k-points, 5 steps) on 16 vCPUs (Intel Xeon).", "r²SCAN single point with band energies, 3 runs (16 atoms, 48 k-points): from 14 s (bands at 65 k-points) to 25 s (bands at 111 k-points) on 16 vCPUs (Intel Xeon), summing to 54 s.", "r²SCAN single point with band energies (16 atoms, 48 k-points, bands at 10 k-points): 17 s on 4 vCPUs (Intel Xeon).", "r²SCAN+SOC single point with band energies (16 atoms, 24 k-points, bands at 17 k-points): 28 s on 16 vCPUs (Intel Xeon).", "Together these used 36 vCPU-minutes."]}}